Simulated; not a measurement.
{"formula": "NbNi14Al", "space_group": "P4/mmm", "property": "Bader charges", "method": {"name": "r²SCAN, with Bader's analysis of the density", "program": "our DFT code", "known_error": "In our tests on over 100 crystals, our DFT code's and VASP's mean charges of an element differed by 0.01 e in the median, and by about 0.3 e at most, in perchlorates, where our DFT code's match a calculation with all the electrons."}, "notes": ["Sites are numbered by element in the order of the structure's list, and are given only where an element's atoms differ by 0.05 e or more.", "A Bader charge is not an oxidation state: in a salt it's usually smaller, and in an alloy it also counts how the atoms share the space.", "Our own script averages the atoms' charges, and gives any maximum of the density on a bond between two like atoms of a non-metal or metalloid to those atoms.", "Electrons between the atoms, as in an electride, count as an atom's unless the density has a maximum there.", "The remaining notes are on the crystal's structure and ground state.", "r²SCAN can give a metal moments that are too large, or that the real one lacks, and can choose the wrong order."], "structure": {"cell": {"a": 5.003, "c": 7.052}, "sites": [["Nb", "1a", 0, 0, 0], ["Ni", "1b", 0, 0, 0.5], ["Ni", "1d", 0.5, 0.5, 0.5], ["Ni", "2e", 0, 0.5, 0.5], ["Ni", "2f", 0, 0.5, 0], ["Ni", "8r", 0.2525, 0.2525, 0.2574], ["Al", "1c", 0.5, 0.5, 0]], "relaxed_in": "r²SCAN", "starting_structure": "a calculated one from the Alexandria database"}, "values": {"mean_charges_e": {"Nb": 1.24, "Ni": -0.24, "Al": 2.06}, "charges_of_unlike_sites_e": {"Ni1": 0.07, "Ni2": -0.02, "Ni3": -0.02, "Ni4": -0.55, "Ni5": -0.28}, "mean_basin_volumes_Å3": {"Nb": 11.9, "Ni": 11.4, "Al": 5.0}}, "ground_state": {"method": "r²SCAN", "program": "our DFT code", "energy_above_hull_meV_per_atom": 47, "magnetic_order": "ferromagnetic"}, "run_times": {"this_property": ["Our DFT code, r²SCAN single point with Bader charges (16 atoms, 1,176 k-points, spin-polarised): 2.7 min on 16 vCPUs (Intel Xeon)."]}}